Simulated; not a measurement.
{"formula": "Sc2MgPd9", "space_group": "P4/mmm", "property": "Bader charges", "method": {"name": "r²SCAN, with Bader's analysis of the density", "program": "our DFT code", "known_error": "In our tests on over 100 crystals, our DFT code's and VASP's mean charges of an element differed by 0.01 e in the median, and by about 0.3 e at most, in perchlorates, where our DFT code's match a calculation with all the electrons."}, "notes": ["A Bader charge is not an oxidation state: in a salt it's usually smaller, and in an alloy it also counts how the atoms share the space.", "Our own script averages the atoms' charges, and gives any maximum of the density on a bond between two like atoms of a non-metal or metalloid to those atoms.", "Electrons between the atoms, as in an electride, count as an atom's unless the density has a maximum there."], "structure": {"cell": {"a": 3.959, "c": 11.894}, "sites": [["Sc", "2g", 0, 0, 0.3304], ["Mg", "1a", 0, 0, 0], ["Pd", "1c", 0.5, 0.5, 0], ["Pd", "2e", 0, 0.5, 0.5], ["Pd", "2h", 0.5, 0.5, 0.3336], ["Pd", "4i", 0, 0.5, 0.1656]], "relaxed_in": "r²SCAN", "starting_structure": "a calculated one from the Alexandria database"}, "values": {"mean_charges_e": {"Sc": 1.66, "Mg": 1.61, "Pd": -0.55}, "mean_basin_volumes_Å3": {"Sc": 9.8, "Mg": 5.5, "Pd": 17.9}}, "ground_state": {"method": "r²SCAN", "program": "our DFT code", "energy_above_hull_meV_per_atom": 4, "magnetic_order": "none"}, "run_times": {"this_property": ["Our DFT code, r²SCAN single point with Bader charges (12 atoms, 486 k-points): 37 s on 4 vCPUs (AMD EPYC)."]}}